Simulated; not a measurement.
{"formula": "Nd2(HPO3)3·H2O", "space_group": "P2_1/c", "property": "Bader charges", "method": {"name": "r²SCAN, with Bader's analysis of the density", "program": "our DFT code", "known_error": "In our tests on ten compounds of lanthanides with 4f in the core, our DFT code's charge on the lanthanide was 0.03 to 0.08 e higher than VASP's, and no other element's differed by more."}, "notes": ["Sites are numbered by element in the order of the structure's list, and are given only where an element's atoms differ by 0.05 e or more.", "A Bader charge is not an oxidation state: in a salt it's usually smaller, and in an alloy it also counts how the atoms share the space.", "Our own script averages the atoms' charges, and gives any maximum of the density on a bond between two like atoms of a non-metal or metalloid to those atoms.", "The remaining notes are on the crystal's structure and ground state.", "Nd is calculated as trivalent, with its 4f electrons held in the core, so their moment and levels are left out. Its PAW file is pslibrary's, regenerated with an added f projector that was set by agreement with VASP.", "The gap in r²SCAN is usually too narrow, but the 4f levels that are left out, above all Pr's and Tb's, can really lie inside a wide gap, and make the real one narrower still."], "values": {"mean_charges_e": {"Nd": 2.37, "H": -0.1, "P": 3.67, "O": -1.53}, "charges_of_unlike_sites_e": {"H1": -0.58, "H2": 0.64, "H3": -0.59, "H4": 0.64, "H5": -0.6, "O1": -1.56, "O2": -1.56, "O3": -1.55, "O4": -1.56, "O5": -1.56, "O6": -1.55, "O7": -1.29, "O8": -1.55, "O9": -1.55, "O10": -1.55}, "mean_basin_volumes_Å3": {"Nd": 16.4, "H": 6.1, "P": 3.7, "O": 16.3}}, "structure": {"cell": {"a": 9.568, "b": 8.003, "c": 13.513, "beta": 113.49}, "sites": [["Nd", "4e", 0.0906, 0.2119, 0.4622], ["Nd", "4e", 0.3162, 0.0799, 0.2675], ["H", "4e", 0.146, 0.7443, 0.3338], ["H", "4e", 0.2784, 0.0726, 0.8305], ["H", "4e", 0.3054, 0.729, 0.5207], ["H", "4e", 0.3613, 0.0319, 0.7517], ["H", "4e", 0.4983, 0.108, 0.0207], ["P", "4e", 0.045, 0.6156, 0.329], ["P", "4e", 0.268, 0.6957, 0.1003], ["P", "4e", 0.4449, 0.2502, 0.5547], ["O", "4e", 0.0574, 0.1702, 0.1141], ["O", "4e", 0.0614, 0.0878, 0.2902], ["O", "4e", 0.1395, 0.038, 0.8807], ["O", "4e", 0.1438, 0.5635, 0.045], ["O", "4e", 0.1918, 0.6707, 0.6437], ["O", "4e", 0.3352, 0.1896, 0.1057], ["O", "4e", 0.3453, 0.1181, 0.7978], ["O", "4e", 0.3424, 0.1543, 0.4528], ["O", "4e", 0.4129, 0.6185, 0.1815], ["O", "4e", 0.417, 0.6584, 0.8695]], "relaxed_in": "r²SCAN", "starting_structure": "a calculated one from the Materials Project"}, "ground_state": {"method": "r²SCAN", "program": "our DFT code", "energy_above_hull_meV_per_atom": 27, "magnetic_order_without_4f_moments": "none"}, "run_times": {"this_property": ["Our DFT code, r²SCAN single point with Bader charges (80 atoms, 40 k-points): 86 s on 16 vCPUs (Intel Xeon)."]}}